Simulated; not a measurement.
{"formula": "Bi2AsS2", "space_group": "C2/m", "property": "surface energy and band edges", "of": {"face": "(2 0 -1)", "termination": "Bi, with S at 0.24 Å beneath it as cut"}, "method": {"name": "r²SCAN+rVV10 on a slab, with HSE06 for the band edges that are marked so", "program": "dft", "known_error": "In our tests on ten faces, ionisation energies were on average 0.4 eV off in HSE06 and 0.8 in r²SCAN, and up to 1.1 and 1.7 too low (MgO), and seven faces' affinities 0.3 and 0.4 eV off on average, and up to 0.9 and 1.2; the surface energy is untested."}, "notes": ["Layers, chains or molecules can stay where the learned potential left them, with forces under the limit, so the outer atoms' moves are unsure.", "The cut breaks only long contacts, 4.2 Bi–As (3.30 Å) per nm², for the two new faces together.", "The slab is bare and stoichiometric. A learned potential (PET-OMat) chose its cut and starting positions, from which r²SCAN+rVV10 relaxed it, with its middle held. A reconstruction may have been missed.", "The remaining notes are on the crystal's structure and ground state.", "Without spin–orbit coupling, the gap in r²SCAN+rVV10 of a compound of Pb, Bi or Po can be far wider than the real one, as it is in PbTe and Bi₂Te₃.", "With spin–orbit coupling a gap in r²SCAN+rVV10 is usually too narrow, so it needn't be nearer the real one than the gap without."], "caution": "Some of these results are doubtful; see the notes after them.", "values": {"surface_energy_J_per_m2": 0.33, "ionisation_energy_eV": 4.15, "electron_affinity_eV": 3.7, "ionisation_energy_hse06_eV": 4.22, "electron_affinity_hse06_eV": 3.54, "gap_at_face_eV": 0.45, "tensile_surface_stress_averaged_over_directions_N_per_m": 0.0, "outer_atoms_move_out_from_slab_middle_A": {"Bi": -0.14}}, "structure": {"cell": {"a": 10.841, "b": 4.057, "c": 12.699, "beta": 112.94}, "sites": [["Bi", "4i", 0.087, 0, 0.3975], ["Bi", "4i", 0.2736, 0, 0.8331], ["As", "4i", 0.1152, 0, 0.0088], ["S", "4i", 0.3317, 0, 0.4211], ["S", "4i", 0.4737, 0, 0.7634]], "relaxed_in": "r²SCAN+rVV10", "starting_structure": "a calculated one, made by putting other elements into a structure from the Materials Project or the Crystallography Open Database and relaxing it with the learned potential PET-OMat", "slab": {"atoms": 40, "thickness_A": 21.7, "surface_cell": {"a": 4.06, "b": 11.88, "gamma": 80.2}}}, "ground_state": {"method": "r²SCAN+rVV10", "program": "dft", "energy_above_hull_meV_per_atom": 15, "magnetic_order": "none"}, "notes_on_the_results": {"notes": ["The values leave out spin–orbit coupling, which takes the crystal's gap from 0.45 to 0.00 eV, and can move both band edges. If it inverts the bands, the real face may have states that cross the gap."]}, "run_times": {"this_property": ["The learned potential PET-OMat, first guess at the structure, which DFT may not use (10 atoms): 10 s on 4 vCPUs (Intel Xeon).", "The learned potential PET-OMat, screening and relaxations of candidate slabs, 3 runs (at most 128 atoms): from 44 s (1 face) to 3.1 min (16 faces) on 16 vCPUs, summing to 5.5 min.", "r²SCAN+rVV10 relaxation in a fixed cell, 2 runs (12 k-points, cell with vacuum, 5 steps): 68 s (30 atoms) and 71 s (40 atoms) on 4 vCPUs (Intel Xeon 6975P-C).", "r²SCAN+rVV10 relaxation in a fixed cell, 7 runs (cell with vacuum): from 52 s (30 atoms, 12 k-points, 7 steps) to 87 s (50 atoms, 12 k-points, 7 steps) on 16 vCPUs (AMD EPYC), summing to 8.4 min.", "r²SCAN+rVV10 single point, 6 runs: from 14 s (10 atoms, 147 k-points) to 2.4 min (40 atoms, 21 k-points, cell with vacuum) on 4 vCPUs, summing to 5.1 min.", "r²SCAN+rVV10 single point, 10 runs: from 17 s (30 atoms, 8 k-points, cell with vacuum) to 1.9 min (50 atoms, 70 k-points, cell with vacuum) on 16 vCPUs (AMD EPYC), summing to 6.2 min.", "r²SCAN+rVV10 single point with band energies, 3 runs (cell with vacuum): from 73 s (50 atoms, 21 k-points, bands at 21 k-points) to 1.7 min (50 atoms, 14 k-points, bands at 24 k-points) on 16 vCPUs (AMD EPYC), summing to 4.2 min.", "r²SCAN+rVV10 single point with band energies (10 atoms, 100 k-points, bands at 1 k-point): 9 s on 4 vCPUs (AMD EPYC 9R45).", "HSE06 single point with band energies (10 atoms, 100 k-points, bands at 5 k-points): 45 s on 16 vCPUs (AMD EPYC).", "HSE06 single point, 4 runs (30 atoms, cell with vacuum): from 8.9 min (4 k-points) to 37 min (10 k-points) on 16 vCPUs (AMD EPYC), summing to 1.7 h.", "Together these used 35 vCPU-hours.", "These runs were for 4 cuts of its faces together."]}}